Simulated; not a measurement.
{"material": "amorphous Sc₀.₇Tb₀.₃O₁.₅ on SiGe", "family": "amorphous insulators on silicon, germanium and other cubic channels", "design": {"channel": "SiGe", "host": "Sc", "guest": "Tb", "share": 0.3, "nitrogen": 0}, "what": "one periodic stack of amorphous Sc₀.₇Tb₀.₃O₁.₅ and SiGe(001), with two interfaces", "formula": "Sc35Tb15Ge44O91Si44", "method": "A stack is periodic, with two abrupt interfaces on SiGe(001), and has no native oxide, interlayer, hydrogen or fixed charge. The insulator has just enough extra anions to take the electrons of the faces' cut bonds. The channel is an unstrained, ordered cell of eight atoms, and not a random alloy. The insulator was melted and quenched between the faces by the learned potential PET-MAD, with every mass set to 25 u, under restraints that keep the channel whole, its back bonds free of anions, the anions apart and the film unpolarised. Then r²SCAN relaxed it for up to about eight steps at one k-point, with the channel's inner planes held, and lined up the two sides by the potentials at their atoms. The insulator's edges are medians over 6 cells of the glass alone, which PET-MAD quenched and r²SCAN relaxed. They are from PBE0 with 1/ε∞ of exact exchange, in one snapshot of PET-MAD's zero-point and 300 K vibrations. The channel's edges are HSE06's at r²SCAN's lattice, with the valence edge raised as spin–orbit coupling raises r²SCAN's. The code is our DFT code, but for the channel's lattice and spin–orbit shift and the glass's ε∞, which are VASP's.", "check_against_measurements": {"summary": "This method failed its check, against internal photoemission from one group on 12 channels and photoemission from seven groups on silicon. Between channels, a change in the insulator's conduction edge over the channel's valence edge was 0.68 eV off (root mean square), where 0.5 was allowed and predicting no change gives 0.70. A change of insulator was 0.69 eV off for electrons, against 0.64, and 0.87 for holes, against 0.92. Without silica, both were about twice as far off as predicting no change. Against internal photoemission, the conduction edges of insulators other than silica lay 0.5 eV too low on silicon, on average, and 0.5 eV too high on germanium. Barriers for holes were 0.7 eV too high on average, and Al₂O₃'s and HfO₂'s on silicon 0.9 to 2.3 eV too high. Nine of the alloy channels weren't compared, SiGe among them. The channel's gap, which the barrier for electrons subtracts, is unchecked, as are the density, the permittivity and the bonds.", "properties": {}}, "known_limit": "Where our DFT code holds a lanthanide's 4f shell in the core, it uses pslibrary's PAW files with an added f projector. That projector was set by agreement with VASP, so a repeat in VASP isn't wholly independent.", "caveats": ["The potential feels no long-range field, and it sets where the ions near the interface end up, and so the interface's dipole. Melting eight pairs again in r²SCAN moved their mean barriers by up to 0.7 eV, and the standard errors leave that out.", "A stack has a gap if r²SCAN gives it over 0.3 eV at its one k-point. The others are averaged in, and the mean is unsound if they are the majority.", "The learned potential treated Tb as Y. DFT has Tb with its 4f shell in the core, so the edges leave out any 4f levels.", "By our own rule, a cell is partly crystallised if its cations' strongest Bragg peak is over half a perfect crystal's. Glassy ones have 0.15 to 0.4 of it, and some lie between.", "The hybrid's gaps of these glasses can miss those of real films by about 2 eV either way. Silica's is 9.9 eV against a measured 8.9 (Afanas'ev and Stesmans, 2000)."], "this_stack": {"electron_barrier_ev": 1.943, "hole_barrier_ev": 2.909, "r2scan_gap_at_one_k_point_ev": 0.858}, "mean_of_all_stacks": {"electron_barrier_ev": 2.136, "hole_barrier_ev": 2.717, "percent_with_a_gap": 80.0}, "partly_crystallised": false, "strongest_bragg_peak_of_the_cations": 0.172, "mean_atom_of_the_channel_faces": {"bonds_to_insulator_anions": 2.062, "bonds_to_insulator_cations": 0.0, "bonds_along_the_face": 0.0, "share_with_under_four_bonds": 0.0}, "largest_force_left_ev_angstrom": 0.132, "quench_ps": 13.8, "structure_from_learned_potential": {"lattice_angstrom": [[11.106, 0.0, 0.0], [0.0, 11.106, 0.0], [0.0, 0.0, 31.37]], "sites_fractional": [["Si", 0.995, 0.9857, 0.4397], ["Ge", 0.2816, 0.2565, 0.4433], ["Si", 0.0298, 0.5222, 0.4435], ["Ge", 0.2311, 0.7515, 0.4454], ["Si", 0.5659, 0.0031, 0.4691], ["Ge", 0.7429, 0.2402, 0.4403], ["Si", 0.4924, 0.4804, 0.4457], ["Ge", 0.7819, 0.779, 0.4356], ["Si", 0.133, 0.3769, 0.4014], ["Ge", 0.4041, 0.1086, 0.4004], ["Si", 0.1241, 0.8776, 0.395], ["Ge", 0.386, 0.6309, 0.4044], ["Si", 0.6218, 0.3785, 0.3979], ["Ge", 0.8864, 0.1262, 0.3973], ["Si", 0.6197, 0.8939, 0.4037], ["Ge", 0.8926, 0.6239, 0.3969], ["Si", 0.0096, 0.2559, 0.3552], ["Ge", 0.2537, 0.0088, 0.3548], ["Si", 0.0064, 0.7517, 0.352], ["Ge", 0.2535, 0.5066, 0.3564], ["Si", 0.5033, 0.2503, 0.3538], ["Ge", 0.7474, 0.0052, 0.3549], ["Si", 0.506, 0.7568, 0.358], ["Ge", 0.75, 0.5039, 0.3551], ["Si", 0.1223, 0.125, 0.3098], ["Ge", 0.3778, 0.375, 0.3098], ["Si", 0.1223, 0.625, 0.3098], ["Ge", 0.3778, 0.875, 0.3098], ["Si", 0.6223, 0.125, 0.3098], ["Ge", 0.8778, 0.375, 0.3098], ["Si", 0.6223, 0.625, 0.3098], ["Ge", 0.8778, 0.875, 0.3098], ["Si", 0.0027, 0.0, 0.2655], ["Ge", 0.2472, 0.25, 0.2655], ["Si", 0.0027, 0.5, 0.2655], ["Ge", 0.2472, 0.75, 0.2655], ["Si", 0.5027, 0.0, 0.2655], ["Ge", 0.7472, 0.25, 0.2655], ["Si", 0.5027, 0.5, 0.2655], ["Ge", 0.7472, 0.75, 0.2655], ["Si", 0.1223, 0.375, 0.2213], ["Ge", 0.3778, 0.125, 0.2213], ["Si", 0.1223, 0.875, 0.2213], ["Ge", 0.3778, 0.625, 0.2213], ["Si", 0.6223, 0.375, 0.2213], ["Ge", 0.8778, 0.125, 0.2213], ["Si", 0.6223, 0.875, 0.2213], ["Ge", 0.8778, 0.625, 0.2213], ["Si", 0.0027, 0.25, 0.177], ["Ge", 0.2472, 0.0, 0.177], ["Si", 0.0027, 0.75, 0.177], ["Ge", 0.2472, 0.5, 0.177], ["Si", 0.5027, 0.25, 0.177], ["Ge", 0.7472, 0.0, 0.177], ["Si", 0.5027, 0.75, 0.177], ["Ge", 0.7472, 0.5, 0.177], ["Si", 0.1223, 0.125, 0.1328], ["Ge", 0.3778, 0.375, 0.1328], ["Si", 0.1223, 0.625, 0.1328], ["Ge", 0.3778, 0.875, 0.1328], ["Si", 0.6223, 0.125, 0.1328], ["Ge", 0.8778, 0.375, 0.1328], ["Si", 0.6223, 0.625, 0.1328], ["Ge", 0.8778, 0.875, 0.1328], ["Si", 0.0071, 0.9993, 0.0892], ["Ge", 0.2452, 0.2521, 0.0869], ["Si", 0.0061, 0.4964, 0.087], ["Ge", 0.2505, 0.7466, 0.088], ["Si", 0.5024, 0.0014, 0.0879], ["Ge", 0.7496, 0.2491, 0.0868], ["Si", 0.5075, 0.4977, 0.0892], ["Ge", 0.7434, 0.7502, 0.0897], ["Si", 0.1221, 0.3737, 0.0385], ["Ge", 0.387, 0.1348, 0.0442], ["Si", 0.1262, 0.8737, 0.045], ["Ge", 0.3871, 0.624, 0.0458], ["Si", 0.6226, 0.374, 0.0427], ["Ge", 0.8942, 0.1319, 0.0447], ["Si", 0.6165, 0.8709, 0.0442], ["Ge", 0.8749, 0.6232, 0.0479], ["Si", 0.0297, 0.2238, 0.9924], ["Ge", 0.2466, 0.0151, 0.0027], ["Si", 0.9779, 0.766, 0.0072], ["Ge", 0.2752, 0.4906, 0.999], ["Si", 0.4854, 0.2749, 0.9969], ["Ge", 0.772, 0.9835, 0.0086], ["Si", 0.5235, 0.7237, 0.999], ["Ge", 0.741, 0.513, 0.9993], ["Tb", 0.8581, 0.5102, 0.8002], ["Sc", 0.4996, 0.0019, 0.8207], ["O", 0.479, 0.4116, 0.9019], ["O", 0.6403, 0.079, 0.5986], ["Sc", 0.9025, 0.6183, 0.9137], ["Tb", 0.3672, 0.3685, 0.5337], ["O", 0.0132, 0.5137, 0.687], ["O", 0.9424, 0.0207, 0.6535], ["O", 0.8497, 0.7357, 0.7309], ["Sc", 0.201, 0.9955, 0.8081], ["O", 0.9771, 0.3641, 0.8276], ["O", 0.7439, 0.739, 0.4886], ["O", 0.9794, 0.9484, 0.7389], ["O", 0.5519, 0.0279, 0.8844], ["O", 0.7862, 0.2233, 0.6859], ["O", 0.5194, 0.2414, 0.5408], ["Tb", 0.6762, 0.8306, 0.7615], ["Sc", 0.8228, 0.8907, 0.5271], ["Tb", 0.1159, 0.6652, 0.5361], ["O", 0.8873, 0.8976, 0.4598], ["O", 0.9823, 0.5532, 0.5737], ["O", 0.4867, 0.743, 0.5448], ["O", 0.0187, 0.2597, 0.7388], ["Sc", 0.862, 0.0371, 0.8146], ["Sc", 0.3676, 0.2094, 0.7587], ["O", 0.4268, 0.9999, 0.4811], ["Sc", 0.6227, 0.3945, 0.7135], ["Tb", 0.5102, 0.6011, 0.8049], ["O", 0.8049, 0.5614, 0.8652], ["O", 0.7136, 0.3013, 0.5822], ["O", 0.3002, 0.9723, 0.9509], ["O", 0.2807, 0.5497, 0.539], ["O", 0.3376, 0.2626, 0.5995], ["Tb", 0.8464, 0.162, 0.6197], ["Tb", 0.5504, 0.9019, 0.5817], ["O", 0.0642, 0.6478, 0.8832], ["O", 0.8427, 0.0622, 0.8783], ["O", 0.8148, 0.7738, 0.9063], ["O", 0.3094, 0.6366, 0.7789], ["O", 0.7231, 0.2745, 0.8782], ["O", 0.4594, 0.1964, 0.8194], ["Sc", 0.2899, 0.8886, 0.6334], ["Sc", 0.7057, 0.7321, 0.8551], ["Tb", 0.0777, 0.0935, 0.7036], ["Sc", 0.6612, 0.1337, 0.9145], ["O", 0.5771, 0.2399, 0.7455], ["O", 0.3305, 0.5754, 0.687], ["O", 0.0363, 0.0992, 0.8255], ["O", 0.2236, 0.8141, 0.4979], ["Sc", 0.8639, 0.6915, 0.589], ["O", 0.8549, 0.0707, 0.548], ["O", 0.9647, 0.4761, 0.4856], ["Sc", 0.917, 0.3464, 0.6995], ["Sc", 0.4007, 0.5795, 0.9049], ["O", 0.0396, 0.2527, 0.65], ["O", 0.4646, 0.7575, 0.9541], ["Sc", 0.4924, 0.6685, 0.6825], ["Tb", 0.8512, 0.421, 0.5377], ["O", 0.0676, 0.0491, 0.4784], ["O", 0.2969, 0.7396, 0.8838], ["O", 0.4985, 0.7573, 0.7367], ["Sc", 0.8791, 0.8856, 0.6869], ["O", 0.2217, 0.0506, 0.6565], ["O", 0.5577, 0.3406, 0.6539], ["O", 0.9163, 0.7279, 0.6489], ["O", 0.6491, 0.5763, 0.6723], ["O", 0.1351, 0.1229, 0.9791], ["Sc", 0.1562, 0.7375, 0.924], ["Sc", 0.021, 0.4236, 0.6188], ["O", 0.9585, 0.7889, 0.5478], ["O", 0.6972, 0.6558, 0.7964], ["O", 0.1752, 0.2288, 0.8839], ["O", 0.2694, 0.3429, 0.7914], ["Sc", 0.5343, 0.2195, 0.6028], ["O", 0.5663, 0.6226, 0.8772], ["O", 0.3325, 0.3206, 0.7098], ["Sc", 0.3741, 0.6498, 0.58], ["O", 0.3614, 0.975, 0.5812], ["O", 0.9632, 0.2608, 0.9494], ["O", 0.0689, 0.9168, 0.9154], ["O", 0.6416, 0.9727, 0.5139], ["O", 0.2486, 0.2254, 0.4989], ["O", 0.7525, 0.024, 0.9547], ["O", 0.7262, 0.8054, 0.5729], ["Sc", 0.8412, 0.5947, 0.688], ["O", 0.7317, 0.5606, 0.5666], ["O", 0.8418, 0.8547, 0.8131], ["Tb", 0.4256, 0.8831, 0.9027], ["Sc", 0.6384, 0.2543, 0.8119], ["Tb", 0.1478, 0.6466, 0.662], ["Sc", 0.6828, 0.1614, 0.5319], ["Sc", 0.3172, 0.804, 0.75], ["O", 0.1211, 0.6304, 0.4608], ["O", 0.8885, 0.8744, 0.9898], ["O", 0.3776, 0.3684, 0.9843], ["O", 0.6261, 0.1406, 0.4634], ["O", 0.3145, 0.5204, 0.8529], ["O", 0.8382, 0.446, 0.641], ["O", 0.2591, 0.5745, 0.951], ["O", 0.801, 0.2675, 0.4937], ["Tb", 0.3403, 0.3234, 0.8605], ["Sc", 0.977, 0.7901, 0.7758], ["O", 0.4526, 0.7856, 0.6342], ["O", 0.2967, 0.0007, 0.8628], ["O", 0.0223, 0.6217, 0.7946], ["O", 0.7217, 0.9514, 0.7062], ["O", 0.3877, 0.3821, 0.4604], ["Tb", 0.3565, 0.4067, 0.6475], ["Sc", 0.3189, 0.4764, 0.7442], ["O", 0.3682, 0.9633, 0.7771], ["O", 0.4745, 0.5065, 0.5981], ["O", 0.2142, 0.7411, 0.6015], ["O", 0.0179, 0.6889, 0.9658], ["Sc", 0.1831, 0.6484, 0.8298], ["Sc", 0.8883, 0.9287, 0.9201], ["Sc", 0.0025, 0.1567, 0.5275], ["O", 0.2347, 0.8094, 0.693], ["O", 0.9749, 0.2947, 0.5696], ["Sc", 0.0948, 0.2594, 0.794], ["O", 0.2052, 0.1245, 0.7621], ["O", 0.1253, 0.0839, 0.5632], ["O", 0.7979, 0.1892, 0.7863], ["O", 0.5479, 0.8242, 0.8323], ["Sc", 0.6532, 0.452, 0.8865], ["O", 0.4969, 0.491, 0.7447], ["O", 0.6282, 0.6265, 0.9902], ["Sc", 0.7127, 0.1201, 0.7324], ["Sc", 0.662, 0.4608, 0.6171], ["Tb", 0.2652, 0.0055, 0.5188], ["O", 0.5551, 0.5222, 0.4897], ["Sc", 0.1833, 0.1688, 0.6132], ["O", 0.1874, 0.4825, 0.624], ["Sc", 0.1839, 0.0609, 0.908], ["Tb", 0.9411, 0.2453, 0.8797], ["O", 0.7958, 0.4527, 0.7331], ["O", 0.5571, 0.2071, 0.9601], ["Sc", 0.6275, 0.6554, 0.5258], ["O", 0.6246, 0.427, 0.8211], ["O", 0.6509, 0.0187, 0.788], ["O", 0.7865, 0.4931, 0.9456], ["O", 0.1601, 0.8244, 0.7955]]}, "structure_after_r2scan": {"lattice_angstrom": [[11.106, 0.0, 0.0], [0.0, 11.106, 0.0], [0.0, 0.0, 31.37]], "sites_fractional": [["Si", 0.9894, 0.9791, 0.4381], ["Ge", 0.2829, 0.2481, 0.4403], ["Si", 0.0267, 0.5146, 0.4419], ["Ge", 0.2275, 0.7451, 0.4437], ["Si", 0.5616, 0.9931, 0.4674], ["Ge", 0.7384, 0.2305, 0.439], ["Si", 0.4906, 0.4736, 0.4445], ["Ge", 0.7792, 0.7697, 0.4342], ["Si", 0.132, 0.3696, 0.4009], ["Ge", 0.4051, 0.1006, 0.3985], ["Si", 0.1222, 0.873, 0.3943], ["Ge", 0.3842, 0.6272, 0.4044], ["Si", 0.6203, 0.372, 0.3973], ["Ge", 0.8839, 0.1223, 0.3962], ["Si", 0.6206, 0.8853, 0.4034], ["Ge", 0.8906, 0.6182, 0.3959], ["Si", 0.0068, 0.2534, 0.3543], ["Ge", 0.2508, 0.0061, 0.3539], ["Si", 0.0036, 0.7486, 0.3514], ["Ge", 0.2512, 0.5034, 0.3562], ["Si", 0.499, 0.2466, 0.353], ["Ge", 0.7444, 0.0006, 0.3544], ["Si", 0.5035, 0.7538, 0.3574], ["Ge", 0.7471, 0.4996, 0.3544], ["Si", 0.1223, 0.125, 0.3098], ["Ge", 0.3778, 0.375, 0.3098], ["Si", 0.1223, 0.625, 0.3098], ["Ge", 0.3778, 0.875, 0.3098], ["Si", 0.6223, 0.125, 0.3098], ["Ge", 0.8778, 0.375, 0.3098], ["Si", 0.6223, 0.625, 0.3098], ["Ge", 0.8778, 0.875, 0.3098], ["Si", 0.0027, 0.0, 0.2655], ["Ge", 0.2472, 0.25, 0.2655], ["Si", 0.0027, 0.5, 0.2655], ["Ge", 0.2472, 0.75, 0.2655], ["Si", 0.5027, 0.0, 0.2655], ["Ge", 0.7472, 0.25, 0.2655], ["Si", 0.5027, 0.5, 0.2655], ["Ge", 0.7472, 0.75, 0.2655], ["Si", 0.1223, 0.375, 0.2213], ["Ge", 0.3778, 0.125, 0.2213], ["Si", 0.1223, 0.875, 0.2213], ["Ge", 0.3778, 0.625, 0.2213], ["Si", 0.6223, 0.375, 0.2213], ["Ge", 0.8778, 0.125, 0.2213], ["Si", 0.6223, 0.875, 0.2213], ["Ge", 0.8778, 0.625, 0.2213], ["Si", 0.0027, 0.25, 0.177], ["Ge", 0.2472, 0.0, 0.177], ["Si", 0.0027, 0.75, 0.177], ["Ge", 0.2472, 0.5, 0.177], ["Si", 0.5027, 0.25, 0.177], ["Ge", 0.7472, 0.0, 0.177], ["Si", 0.5027, 0.75, 0.177], ["Ge", 0.7472, 0.5, 0.177], ["Si", 0.1223, 0.125, 0.1328], ["Ge", 0.3778, 0.375, 0.1328], ["Si", 0.1223, 0.625, 0.1328], ["Ge", 0.3778, 0.875, 0.1328], ["Si", 0.6223, 0.125, 0.1328], ["Ge", 0.8778, 0.375, 0.1328], ["Si", 0.6223, 0.625, 0.1328], ["Ge", 0.8778, 0.875, 0.1328], ["Si", 0.0057, 0.9989, 0.0889], ["Ge", 0.2459, 0.2506, 0.087], ["Si", 0.0051, 0.4954, 0.0871], ["Ge", 0.2498, 0.7468, 0.0884], ["Si", 0.5012, 0.0013, 0.0879], ["Ge", 0.7497, 0.2487, 0.0871], ["Si", 0.5065, 0.4977, 0.0894], ["Ge", 0.7432, 0.7492, 0.0898], ["Si", 0.1207, 0.3704, 0.0384], ["Ge", 0.3849, 0.132, 0.0431], ["Si", 0.1234, 0.8698, 0.0442], ["Ge", 0.3836, 0.6221, 0.046], ["Si", 0.6207, 0.3719, 0.043], ["Ge", 0.8903, 0.1291, 0.0437], ["Si", 0.614, 0.8684, 0.0441], ["Ge", 0.8719, 0.6197, 0.0475], ["Si", 0.0271, 0.2211, 0.9926], ["Ge", 0.2423, 0.012, 0.0028], ["Si", 0.9737, 0.762, 0.0067], ["Ge", 0.2731, 0.4862, 0.9996], ["Si", 0.4839, 0.2737, 0.9968], ["Ge", 0.7684, 0.9794, 0.0088], ["Si", 0.52, 0.7206, 0.9996], ["Ge", 0.7344, 0.5114, 0.9994], ["Tb", 0.8476, 0.4974, 0.8], ["Sc", 0.4867, 0.9926, 0.8207], ["O", 0.4689, 0.4017, 0.8998], ["O", 0.632, 0.0694, 0.5977], ["Sc", 0.8931, 0.6094, 0.9138], ["Tb", 0.359, 0.3554, 0.5319], ["O", 0.0017, 0.5, 0.6858], ["O", 0.9322, 0.0087, 0.6526], ["O", 0.8379, 0.7242, 0.7303], ["Sc", 0.1917, 0.983, 0.8079], ["O", 0.97, 0.352, 0.8262], ["O", 0.739, 0.73, 0.4872], ["O", 0.9783, 0.9286, 0.7358], ["O", 0.5448, 0.0215, 0.8835], ["O", 0.7739, 0.2138, 0.6854], ["O", 0.5118, 0.2272, 0.5391], ["Tb", 0.6642, 0.8225, 0.7617], ["Sc", 0.8158, 0.8801, 0.5256], ["Tb", 0.1074, 0.6509, 0.5339], ["O", 0.8815, 0.8904, 0.4577], ["O", 0.9728, 0.5428, 0.5737], ["O", 0.4783, 0.7321, 0.5431], ["O", 0.0087, 0.2443, 0.7373], ["Sc", 0.8512, 0.0297, 0.8155], ["Sc", 0.359, 0.2014, 0.7581], ["O", 0.4236, 0.9866, 0.4809], ["Sc", 0.613, 0.3824, 0.7123], ["Tb", 0.4999, 0.5904, 0.8041], ["O", 0.7948, 0.5512, 0.8651], ["O", 0.7023, 0.2926, 0.5801], ["O", 0.2967, 0.9689, 0.9508], ["O", 0.2744, 0.5383, 0.5375], ["O", 0.3293, 0.2513, 0.5975], ["Tb", 0.8368, 0.1527, 0.6191], ["Tb", 0.5403, 0.892, 0.58], ["O", 0.0554, 0.6365, 0.883], ["O", 0.8374, 0.0557, 0.8789], ["O", 0.8081, 0.7664, 0.9046], ["O", 0.2978, 0.6242, 0.7779], ["O", 0.7107, 0.2654, 0.8761], ["O", 0.4479, 0.1871, 0.8186], ["Sc", 0.281, 0.8756, 0.6319], ["Sc", 0.6957, 0.7212, 0.8549], ["Tb", 0.0713, 0.0793, 0.7022], ["Sc", 0.6551, 0.1262, 0.9141], ["O", 0.5646, 0.2308, 0.7445], ["O", 0.3181, 0.5659, 0.6855], ["O", 0.0262, 0.0868, 0.8229], ["O", 0.2175, 0.8046, 0.4965], ["Sc", 0.8561, 0.6823, 0.5882], ["O", 0.8459, 0.0592, 0.5476], ["O", 0.9643, 0.4745, 0.4857], ["Sc", 0.9067, 0.3343, 0.699], ["Sc", 0.3905, 0.5681, 0.9042], ["O", 0.0291, 0.2401, 0.6487], ["O", 0.4559, 0.752, 0.9551], ["Sc", 0.482, 0.6559, 0.6823], ["Tb", 0.8429, 0.4134, 0.5364], ["O", 0.0587, 0.0406, 0.478], ["O", 0.2882, 0.7298, 0.8827], ["O", 0.4873, 0.7451, 0.7364], ["Sc", 0.8704, 0.873, 0.6862], ["O", 0.2152, 0.0395, 0.6543], ["O", 0.5487, 0.3294, 0.6527], ["O", 0.909, 0.7153, 0.6484], ["O", 0.6405, 0.5667, 0.6707], ["O", 0.1309, 0.1188, 0.9783], ["Sc", 0.1487, 0.7271, 0.9236], ["Sc", 0.0095, 0.4117, 0.6184], ["O", 0.9506, 0.778, 0.5465], ["O", 0.6887, 0.6455, 0.7962], ["O", 0.1595, 0.2166, 0.8827], ["O", 0.2599, 0.3339, 0.79], ["Sc", 0.527, 0.2099, 0.6013], ["O", 0.5557, 0.613, 0.8765], ["O", 0.3214, 0.3098, 0.7086], ["Sc", 0.3662, 0.6386, 0.5785], ["O", 0.3507, 0.9621, 0.5796], ["O", 0.9604, 0.2597, 0.9497], ["O", 0.0625, 0.9082, 0.9144], ["O", 0.637, 0.9633, 0.5124], ["O", 0.248, 0.2146, 0.4954], ["O", 0.7452, 0.0161, 0.9545], ["O", 0.7171, 0.7939, 0.5707], ["Sc", 0.8297, 0.5826, 0.6877], ["O", 0.7237, 0.5522, 0.5663], ["O", 0.8307, 0.8487, 0.8114], ["Tb", 0.4196, 0.8733, 0.9026], ["Sc", 0.6276, 0.2434, 0.8122], ["Tb", 0.1343, 0.6368, 0.66], ["Sc", 0.676, 0.1506, 0.5305], ["Sc", 0.3053, 0.7915, 0.7493], ["O", 0.1199, 0.6225, 0.4578], ["O", 0.8842, 0.8699, 0.9892], ["O", 0.3772, 0.3676, 0.9831], ["O", 0.6206, 0.1324, 0.4619], ["O", 0.3025, 0.51, 0.8522], ["O", 0.8277, 0.4317, 0.6401], ["O", 0.2516, 0.5679, 0.9509], ["O", 0.7995, 0.2553, 0.4924], ["Tb", 0.3277, 0.3126, 0.8597], ["Sc", 0.9653, 0.7789, 0.7752], ["O", 0.4437, 0.7748, 0.6333], ["O", 0.2891, 0.992, 0.8623], ["O", 0.0111, 0.611, 0.7941], ["O", 0.7148, 0.9423, 0.7064], ["O", 0.3843, 0.3761, 0.4583], ["Tb", 0.3471, 0.3959, 0.6461], ["Sc", 0.3081, 0.4668, 0.7426], ["O", 0.3567, 0.9487, 0.7771], ["O", 0.467, 0.4966, 0.5973], ["O", 0.2052, 0.7283, 0.5993], ["O", 0.0083, 0.6849, 0.9645], ["Sc", 0.1724, 0.6384, 0.8296], ["Sc", 0.8812, 0.9198, 0.9207], ["Sc", 0.9897, 0.1472, 0.5263], ["O", 0.2258, 0.7983, 0.6916], ["O", 0.9635, 0.2849, 0.5688], ["Sc", 0.0858, 0.2462, 0.7922], ["O", 0.1985, 0.1135, 0.7615], ["O", 0.1165, 0.079, 0.5616], ["O", 0.7867, 0.1787, 0.7855], ["O", 0.5407, 0.8152, 0.8317], ["Sc", 0.6437, 0.4415, 0.8859], ["O", 0.4865, 0.4831, 0.7416], ["O", 0.6252, 0.626, 0.9885], ["Sc", 0.7004, 0.1106, 0.7321], ["Sc", 0.6528, 0.4512, 0.616], ["Tb", 0.2572, 0.9966, 0.517], ["O", 0.555, 0.5121, 0.4887], ["Sc", 0.1743, 0.1596, 0.612], ["O", 0.1766, 0.47, 0.6227], ["Sc", 0.1776, 0.0497, 0.9088], ["Tb", 0.9425, 0.2356, 0.8802], ["O", 0.785, 0.4412, 0.732], ["O", 0.5545, 0.2077, 0.9591], ["Sc", 0.6222, 0.6481, 0.5251], ["O", 0.6143, 0.4178, 0.8196], ["O", 0.6353, 0.0124, 0.7869], ["O", 0.7765, 0.4866, 0.9454], ["O", 0.1495, 0.8119, 0.7952]]}, "definitions": "The barrier for holes is the channel's valence edge less the insulator's, and that for electrons is the insulator's conduction edge less the channel's. By our own rule, the glass's valence edge passes over one filled level for every 20 anions, which in oxides usually puts it 0.2 to 0.7 eV under the highest, and with nitrogen can put it further. Its conduction edge passes over up to as many empty levels that are spread over fewer than ten atoms.", "run_times": ["r²SCAN and HSE06 on the channel's crystal in our DFT code (8 atoms): 40 s on 16 vCPUs (AMD EPYC).", "melt, quench and vibrations of the glass with PET-MAD, 6 runs (100 atoms): 2,070 to 2,131 s each on 4 vCPUs (Intel Xeon).", "r²SCAN relaxation of the glass in our DFT code, 6 runs (100 atoms): 109 to 478 s each on 16 vCPUs (AMD EPYC).", "levels of the glass in our DFT code, once with HSE06 and twice with dielectric-dependent PBE0, 6 runs (100 atoms): 231 to 417 s each on 16 vCPUs (AMD EPYC, Intel Xeon).", "melt and quench of the insulator on the channel with PET-MAD, 10 runs (229 atoms): 654 to 1,283 s each on 16 vCPUs (AMD EPYC, Intel Xeon).", "r²SCAN relaxation of the stack in our DFT code, 10 runs (229 atoms): 220 to 817 s each on 16 vCPUs (AMD EPYC, Intel Xeon)."]}